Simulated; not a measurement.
{"formula": "Cs3AmF8", "space_group": "I4/mmm", "property": "Bader charges", "method": {"name": "r²SCAN, with Bader's analysis of the density", "program": "our DFT code", "known_error": "In our tests on over 100 crystals, our DFT code's and VASP's mean charges of an element differed by 0.01 e in the median, and by about 0.3 e at most, in perchlorates, where our DFT code's match a calculation with all the electrons."}, "notes": ["A Bader charge is not an oxidation state: in a salt it's usually smaller, and in an alloy it also counts how the atoms share the space.", "Our own script averages the atoms' charges, and gives any maximum of the density on a bond between two like atoms of a non-metal or metalloid to those atoms.", "The values leave out spin–orbit coupling.", "The remaining notes are on the crystal's structure and ground state.", "Nearly all the compounds of Am from which the hull is built are copies of like elements' compounds, so a missing competing phase is likelier than usual.", "A partly filled 5f shell has several states in r²SCAN, and a calculation can end in one that is up to 0.1 eV per atom above the lowest, with another gap and another ranking of the magnetic orders. In our tests against measurement, r²SCAN bound trivalent americium too weakly, by about 0.8 eV for each Am atom, and tetravalent by 0.4. So it can make americium divalent where it really isn't.", "r²SCAN puts the filled 5f levels of americium too high and the empty ones too low, so the real gap may be much wider than r²SCAN's, as it was by 1.5 to 2 eV in our tests of three dioxides.", "r²SCAN can choose the wrong magnetic order, or give one to a crystal that really has none."], "caution": "The crystal's structure or ground state is in some doubt; see the notes after the results.", "structure": {"cell": {"a": 6.411, "c": 12.767}, "sites": [["Cs", "2a", 0, 0, 0], ["Cs", "4d", 0, 0.5, 0.25], ["Am", "2b", 0, 0, 0.5], ["F", "16m", 0.1951, 0.1951, 0.3994]], "relaxed_in": "r²SCAN", "starting_structure": "a guess, made by putting other elements into another crystal's structure, with its cell estimated from like compounds, by learned potentials and a fit to DFT's volumes"}, "values": {"mean_charges_e": {"Cs": 0.94, "Am": 2.86, "F": -0.71}, "mean_basin_volumes_Å3": {"Cs": 35.5, "Am": 13.8, "F": 15.6}}, "ground_state": {"method": "r²SCAN", "program": "our DFT code", "energy_above_hull_meV_per_atom": 0, "magnetic_order": "ferromagnetic", "kind_of_order_is_decided_in_this_method": false}, "notes_on_the_results": {"notes": ["The basins leave out 6% of the cell, where the density is under 0.001 electrons per bohr³.", "The remaining notes are on the crystal's structure and ground state.", "The ground state's moments on americium are the spins alone, without the orbital moments that spin–orbit coupling brings. The real moments on americium, and their order, may be quite different, or they may vanish.", "The magnetic order is undecided, since the lowest states are too close to rank with confidence."]}, "run_times": {"this_property": ["Our DFT code, r²SCAN single point with Bader charges (12 atoms, 128 k-points, spin-polarised): 53 s on 4 vCPUs (Intel Xeon)."]}}